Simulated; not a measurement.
{"formula": "C16H14N2O10", "space_group": "P-1", "property": "effective masses", "method": {"name": "r²SCAN+rVV10 without spin–orbit coupling or phonons, as the bare bands' conductivity masses, averaged over each edge's carriers at 300 K", "program": "The DFT code and BoltzTraP2 26.3.1"}, "notes": ["A carrier's mass is the harmonic mean over directions.", "The distance to the next band is the least at one k-point, among the states within 0.1 eV of the edge.", "A density-of-states mass gives the effective density of states at 300 K, and can lie under the conductivity mass where a band isn't parabolic.", "Values are capped at 50 mₑ. A heavier mass is only rough, and the interpolation's noise can make it far too light.", "Coordinates of k are in the reciprocal axes of the conventional cell."], "caution": "Some of these results are doubtful; see the notes after them.", "structure": {"cell": {"a": 5.668, "b": 5.853, "c": 12.637, "alpha": 85.06, "beta": 83.34, "gamma": 68.71}, "sites": [["C", "2i", -0.0071, 0.1679, 0.2107], ["C", "2i", 0.0291, 0.2825, 0.3902], ["C", "2i", 0.0677, 0.1493, 0.1016], ["C", "2i", 0.0822, 0.2997, 0.2718], ["C", "2i", 0.2316, 0.2653, 0.0523], ["C", "2i", 0.2408, 0.4218, 0.2226], ["C", "2i", 0.3141, 0.4013, 0.1133], ["C", "2i", 0.316, 0.5874, 0.2828], ["H", "2i", 0.1329, 0.9248, 0.753], ["H", "2i", 0.2266, 0.6684, 0.4957], ["H", "2i", 0.2446, 0.1714, 0.6012], ["H", "2i", 0.2884, 0.2491, 0.9675], ["H", "2i", 0.4356, 0.4986, 0.0779], ["H", "2i", 0.4429, 0.2492, 0.7155], ["H", "2i", 0.5135, -0.022, 0.6144], ["O", "2i", 0.2014, 0.1963, 0.4489], ["O", "2i", 0.2128, 0.648, 0.5752], ["O", "2i", 0.1967, 0.6701, 0.3675], ["O", "2i", 0.363, 0.0907, 0.6544], ["O", "2i", 0.4929, 0.357, 0.7635], ["N", "2i", 0.033, -0.0072, 0.9508]], "relaxed_in": "r²SCAN+rVV10", "starting_structure": "a measured one from the Crystallography Open Database"}, "values": {"electron_mass_mₑ": 4.2, "electron_masses_by_direction_mₑ": {"at 5° from [110]": 2.4, "at 7° from [1−10]": 4.0, "at 5° from the normal to the ab plane": 18}, "electron_density_of_states_mass_mₑ": 3.5, "effective_density_of_conduction_states_at_300_K_per_cm3": 1.7e+20, "conduction_bottom_at": "zone-boundary point k = (0, 0.5, 0)", "distance_to_the_next_conduction_band_eV": 1.34, "hole_mass_mₑ": 39, "hole_masses_by_direction_mₑ": {"at 3° from [1−10]": 14, "at 5° from [110]": "over 50", "normal to the ab plane": "over 50"}, "hole_density_of_states_mass_mₑ": 17, "effective_density_of_valence_states_at_300_K_per_cm3": 1.7e+21, "valence_top_at": "zone-boundary point k = (0, 0.5, 0.5)", "distance_to_the_next_valence_band_eV": 0.44}, "ground_state": {"method": "r²SCAN+rVV10", "program": "dft", "energy_above_hull_meV_per_atom": 206, "magnetic_order": "none"}, "notes_on_the_results": {"notes": ["The valence band comes within 0.02 eV of its top at the zone-boundary point k = (0, 0.5, 0) too.", "Holes, whose edge lies at the zone-boundary point k = (0, 0.5, 0.5): 14.4 mₑ at 3° from [1−10], 130 at 5° from [110] and 3500 normal to the ab plane, with a harmonic mean of 38.6. Their band comes within 0.02 eV of that edge at the zone-boundary point k = (0, 0.5, 0), where the gap counts as direct. Their density-of-states mass, with all bands and valleys, is 16.9 mₑ. At the edge's own wavevector, the next band lies 0.74 eV lower. Among the states within 0.1 eV of the edge, that vertical distance falls to about 0.44 eV.", "HSE06 puts the valence top near k = (0.5, 0.17, 0), so the holes' masses may differ from these.", "The remaining notes are on the crystal's structure and ground state.", "Its volume ends 10% smaller and its cell's b ends 10% shorter than in the measured structure from which it began. The calculation leaves out thermal and zero-point expansion.", "In our tests on crystals of molecules, so narrow a gap in r²SCAN+rVV10 was typically 25 to 40% narrower than HSE06's, which may itself be too narrow."], "on_the_method": {"known_error": "We have no test on crystals of molecules or on bands as narrow as its electrons' and holes', whose masses depend strongly on the functional, and whose real carriers often hop as small polarons."}}, "run_times": {"this_property": ["r²SCAN+rVV10 single point with band energies, 5 runs (42 atoms, 24 k-points): from 6 s (bands at 1 k-point) to 34 s (bands at 320 k-points) on 16 vCPUs (AMD EPYC), summing to 1.7 min.", "BoltzTraP2, band interpolation and Boltzmann transport (42 atoms, 2 bands, 225 irreducible k-points): 2 s on 4 vCPUs (AMD EPYC).", "Together these used 28 vCPU-minutes."]}}